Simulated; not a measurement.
{"property": "core-level binding energies and their shifts (XPS)", "surface": "α-cristobalite SiO₂(101) with 4.9 single silanols per nm²", "species": "What this step leaves on the surface.", "step": "Co-reactant's ligand exchange, on α-cristobalite SiO₂(101) with 4.9 single silanols per nm²: first HfCl₄ binds at O–H and loses Cl as HCl; and in this step HCOOH replaces the grafted group's Cl with O₂CH, releasing HCl", "equation": "O–HfCl₃* + HCOOH → O–HfCl₂(O₂CH)* + HCl", "notation": "A star marks what is bound to the surface. The atoms before a grafted atom count the surface's hydrogens that its ligands have taken, and it may be bonded to more.", "molecules": ["HfCl₄, hafnium tetrachloride", "HCOOH, formic acid", "HCl, hydrogen chloride"], "structure_from": "r²SCAN+rVV10 in our DFT code relaxed it, after a search with a learned potential. In that functional the step's energy is -0.17 eV, where a negative one is downhill. That doesn't show that the step occurs, and the product may have lower forms.", "series": ["Core levels after a step on α-cristobalite SiO₂(101) with 4.9 single silanols per nm²: first MCl₄ binds at O–H and loses Cl as HCl; and in this step HCOOH replaces the grafted group's Cl with O₂CH, releasing HCl, changing the central atom M", "Core levels after a step on α-cristobalite SiO₂(101) with 4.9 single silanols per nm²: first HfL₄ binds at O–H and loses L as HL; and in this step HCOOH replaces the grafted group's L with O₂CH, releasing HL, changing the ligand L", "Core levels after a step on α-cristobalite SiO₂(101) with 4.9 single silanols per nm²: first HfCl₄ binds at O–H and loses Cl as HCl; and in this step HY replaces the grafted group's Cl with Y, releasing HCl, changing the molecule HY"], "slab": "The slab was cut from the bulk crystal, with two sheets of tetrahedra. Its lowest layers are held at the bulk's places, and their cut bonds are capped with H. Its top was annealed with the learned potential PET-MAD-S 1.6, and r²SCAN+rVV10 then chose among several forms. Here its cell has 66 O, 32 Si, 16 H, Hf, 2 Cl and C in all, on 1.63 nm², which makes 0.61 of the added species per nm².", "definition": "A binding energy is the energy that takes one electron out of that atom's core shell, with the other electrons relaxed and the nuclei held, as in the main line of an X-ray photoelectron spectrum (XPS). It counts from the clean face's vacuum level, with the substrate's own lines held where they are on the clean face, as spectra are aligned in practice. A measured spectrum counts from the sample's Fermi level, and so lies several eV lower, so it's the distances between the lines here, the substrate's included, that compare with one. A shift is this line less the other, so that a positive one is a higher binding energy. Its initial-state part is the change in the depth of the shell's Kohn–Sham level without a hole, and its final-state part is the rest, which is negative where the hole is better screened. Satellites, multiplets and vibrations are left out.", "method": "Plane-wave PAW DFT in VASP 6.6.1, in r²SCAN, HSE06 and PBEsol, all on that one structure, with a cutoff of 450 eV, real-space projectors, Gaussian smearing of 0.05 eV, the Γ point, and the Coulomb kernel cut off across the vacuum. The PAW files are O, Si_GW, H, Hf_sv_GW, Cl_GW and C. Each energy is the difference of two self-consistent total energies, with and without the hole (ΔSCF). The hole is spherical and has no spin, and the rest of the core is frozen. The runs have no spin. The electron leaves the slab. Our own classical correction turns the thin slab, with a hole in every cell, into a thick solid with one hole. It treats the hole as a charge in a layered dielectric (after Komsa and Pasquarello, Phys. Rev. Lett. 110, 095505, 2013), whose permittivity is the slab's own answer to a field in r²SCAN. With a hole the bands' fillings are held, with few or no empty bands, so VASP's warnings of too few bands and of their order are expected. The energy is minimised until a step gains under 3 meV, or for at most 16 steps (twice, if those still gain over 30), in PBEsol from the ground state's orbitals, and then in each other functional from the last one's. That aims at the state which grows out of the ground state, though where the hole pulls an empty level down, electrons can drift into it. Charges are Bader's, from critic2, and count the hole's own. They're only a rough guide to a shift, since a hole makes its atom's basin swell, and the border between two atoms of one element moves easily. So a species' gain of Bader electrons overstates what the hole draws from the slab, most of all where its atom is bonded to the surface. A bond here is a distance within about 0.4 Å of the sum of two covalent radii.", "scale": "The calculation gives only differences, so each functional is made to match one measured line of each element, which no shift depends on: Hf 4f7/2 at 14.2 eV from the Fermi level in hafnium (as given by the X-Ray Data Booklet), with HSE06 made to match r²SCAN on HfCl4 gas instead; Cl 2p3/2 at 207.39 eV in HCl gas (as given by Beach, 1985); O 1s at 539.9 eV in H2O gas (as given by Ozaki et al., 2016); C 1s at 290.84 eV in CH4 gas (as given by Wang and Chong, 2025); Si 2p3/2 at 107.1 eV in SiH4 gas (our estimate from the 107.3 eV that Ozaki et al., 2016 give for Si 2p, which we take for the doublet's centre). ", "known_errors": "Our lab check was on OH, water and small molecules on oxides, half of them on TiO₂. r²SCAN missed 14 measured shifts between two lines of one element in one sample by 0.30 eV on average, or 11% of their mean size (HSE06 by 0.31 eV and PBEsol by 0.29 eV), and by 1.1 at most, and had the right sign in 14 of the 14 of 0.2 eV or more. It missed 4 distances between lines of unlike elements by 0.34 eV on average, or 0.16% (HSE06 by 0.26 eV and PBEsol by 0.53 eV), and by 0.5 at most. That met our own marks. It had no case like this one, with such a species on this sort of substrate, so these values' errors may be larger. A transition metal's own line in a compound is less sure: r²SCAN missed 6 measured shifts of Ti, Cr, Fe and Co between gases by 0.45 eV on average, or 18% (HSE06 by 0.30 eV). The scale of Hf is set in a metallic crystal, and carries over to other materials less well. On such scales r²SCAN's binding energies of gases were off from measurements by -0.1 to +0.1 eV for Sn, -1.2 to -0.3 eV for Ti, -1.1 to -0.3 eV for Cr, +0.3 to +0.4 eV for Fe and +0.2 to +0.9 eV for Co (at most 0.3%), and no other element was tested. A distance between such a line and another element's has that error too, and shifts between like compounds should be surer. On the molecules by which we chose the PAW files, r²SCAN's shifts differed on average from those of all-electron PySCF, whose whole core relaxes, by 0.04 eV for Hf (2%; 3 molecules; 0.25 eV in the final-state part alone), 0.09 eV for Cl (3%; 7 molecules; 0.03 eV in the final-state part alone), 0.03 eV for O (2%; 8 molecules; 0.05 eV in the final-state part alone), 0.05 eV for C (1%; 10 molecules; 0.03 eV in the final-state part alone) and 0.18 eV for Si (7%; 6 molecules; 0.11 eV in the final-state part alone). In tests on a few insulators and semiconductors, a line moved by 0.03 eV on average and 0.16 at most with the holes twice as far apart, at the same coverage (21 holes, in PBEsol); by 0.03 eV on average and 0.10 at most with a thicker slab (9 holes, in PBEsol); by 0.01 eV on average and 0.08 at most with a finer k-mesh (15 holes, in PBEsol); by 0.03 eV on average and 0.13 at most with a cutoff of 600 eV and exact projectors (9 holes, in r²SCAN). Between our thin slabs of one compound, the distance of the substrate's own lines from each other varies by up to about 0.4 eV (0.7 in SrTiO₃). No shift of a surface species from a free molecule was checked against measurements, and such a one also has the error of the face's vacuum level. The lines are for this coverage, and include the field of the species in the other cells. In three PBEsol tests outside metals, a quarter of the coverage moved a line by 0.14 to 0.37 eV, or 14 to 27% of the species' change to the vacuum level. A line also depends on its structure: bonds 0.02 Å shorter moved one molecule's Hf 4f by 0.22 eV.", "substrate": {"about": "Its own lines are of a hole on one atom near the clean slab's middle, which is only 4 Å under its outermost atoms, moved by their initial-state shifts to the mean of that element's atoms there.", "binding_energy_eV": {"Si 2p3/2": {"r²SCAN": 108.64, "HSE06": 108.69, "PBEsol": 108.4}, "O 1s": {"r²SCAN": 537.97, "HSE06": 537.95, "PBEsol": 537.94}}, "electronic_permittivity_in_the_slab's_middle_in_r²SCAN": 2.2, "change_of_the_vacuum_level_from_the_clean_face's_in_r²SCAN_eV": 0.22}, "lines": [{"line": "Hf 4f7/2", "atom": "Hf1", "which_is": "Hf in CHCl2HfO2, bonded to 2 O and 2 Cl, and to 2 O of the surface", "atoms_like_it_with_itself": 1, "bond_lengths_ang": {"O": [2.19, 2.27], "Cl": [2.33, 2.37], "surface O": [1.93, 2.36]}, "height_over_the_clean_face's_outermost_heavy_atom_ang": 1.3, "binding_energy_eV": {"r²SCAN": 23.38, "HSE06": 23.41, "PBEsol": 22.95}, "shifts": [{"from": "free HfCl4's Hf bonded to 4 Cl", "eV": {"r²SCAN": -0.89, "HSE06": -0.86, "PBEsol": -0.94}, "initial-state_part_in_r²SCAN_eV": -0.36, "final-state_part_in_r²SCAN_eV": -0.53}], "in_r²SCAN": {"bader_charge_without_and_with_the_hole_e": [2.55, 2.64], "species'_gain_of_bader_electrons_with_the_hole": 0.3, "correction_for_the_hole's_images_already_included_eV": 2.21}}, {"line": "Cl 2p3/2", "atom": "Cl2", "which_is": "Cl in CHCl2HfO2, bonded to Hf", "atoms_like_it_with_itself": 2, "bond_lengths_ang": {"Hf": [2.33]}, "height_over_the_clean_face's_outermost_heavy_atom_ang": 2.8, "binding_energy_eV": {"r²SCAN": 204.79, "HSE06": 204.81, "PBEsol": 204.82}, "shifts": [{"from": "free HfCl4's Cl bonded to Hf", "eV": {"r²SCAN": -1.34, "HSE06": -1.34, "PBEsol": -1.32}, "initial-state_part_in_r²SCAN_eV": -0.78, "final-state_part_in_r²SCAN_eV": -0.56}], "in_r²SCAN": {"bader_charge_without_and_with_the_hole_e": [-0.6, 0.12], "species'_gain_of_bader_electrons_with_the_hole": 0.15, "range_of_the_like_atoms'_initial-state_shifts_from_this_one_eV": [0.0, 0.25], "correction_for_the_hole's_images_already_included_eV": 2.29}}, {"line": "O 1s", "atom": "O3", "which_is": "O in CHCl2HfO2, bonded to C and Hf", "atoms_like_it_with_itself": 2, "bond_lengths_ang": {"C": [1.25], "Hf": [2.27]}, "height_over_the_clean_face's_outermost_heavy_atom_ang": 2.6, "binding_energy_eV": {"r²SCAN": 538.53, "HSE06": 538.55, "PBEsol": 538.53}, "shifts": [{"from": "the substrate's own line", "eV": {"r²SCAN": 0.56, "HSE06": 0.59, "PBEsol": 0.59}, "initial-state_part_in_r²SCAN_eV": 0.58, "final-state_part_in_r²SCAN_eV": -0.02}, {"from": "free HCOOH's O bonded to C", "eV": {"r²SCAN": -0.35, "HSE06": -0.33, "PBEsol": -0.43}, "initial-state_part_in_r²SCAN_eV": 1.06, "final-state_part_in_r²SCAN_eV": -1.41}], "in_r²SCAN": {"bader_charge_without_and_with_the_hole_e": [-1.22, -0.69], "species'_gain_of_bader_electrons_with_the_hole": 0.14, "range_of_the_like_atoms'_initial-state_shifts_from_this_one_eV": [0.0, 0.27], "correction_for_the_hole's_images_already_included_eV": 2.26}}, {"line": "C 1s", "atom": "C4", "which_is": "C in CHCl2HfO2, bonded to H and 2 O", "atoms_like_it_with_itself": 1, "bond_lengths_ang": {"H": [1.1], "O": [1.25, 1.28]}, "height_over_the_clean_face's_outermost_heavy_atom_ang": 2.1, "doubt": "Its energy was slow to settle, probably as electrons drifted into a level that the hole pulls down. So every functional's value may include some or all of that transfer, and a measured line may be split, or lie higher. ", "binding_energy_eV": {"r²SCAN": 295.11, "HSE06": 295.41, "PBEsol": 294.87}, "shifts": [{"from": "free HCOOH's C bonded to H and 2 O", "eV": {"r²SCAN": -0.62, "HSE06": -0.51, "PBEsol": -0.72}, "initial-state_part_in_r²SCAN_eV": 0.88, "final-state_part_in_r²SCAN_eV": -1.5}], "in_r²SCAN": {"bader_charge_without_and_with_the_hole_e": [1.61, 0.48], "species'_gain_of_bader_electrons_with_the_hole": 0.16, "correction_for_the_hole's_images_already_included_eV": 2.25}}, {"line": "O 1s", "atom": "O5", "which_is": "surface O bonded to H and Si, and to Hf of the species", "atoms_like_it_with_itself": 1, "bond_lengths_ang": {"H": [0.97], "Si": [1.68], "species Hf": [2.36]}, "height_over_the_clean_face's_outermost_heavy_atom_ang": 0.0, "binding_energy_eV": {"r²SCAN": 539.58, "HSE06": 539.58, "PBEsol": 539.46}, "shifts": [{"from": "the substrate's own line", "eV": {"r²SCAN": 1.61, "HSE06": 1.63, "PBEsol": 1.52}, "initial-state_part_in_r²SCAN_eV": 1.43, "final-state_part_in_r²SCAN_eV": 0.18}], "in_r²SCAN": {"bader_charge_without_and_with_the_hole_e": [-1.46, -0.92], "correction_for_the_hole's_images_already_included_eV": 2.08}}, {"line": "O 1s", "atom": "O6", "which_is": "surface O bonded to Si, and to Hf of the species", "atoms_like_it_with_itself": 1, "bond_lengths_ang": {"Si": [1.62], "species Hf": [1.93]}, "height_over_the_clean_face's_outermost_heavy_atom_ang": -0.3, "binding_energy_eV": {"r²SCAN": 537.18, "HSE06": 537.15, "PBEsol": 537.2}, "shifts": [{"from": "the substrate's own line", "eV": {"r²SCAN": -0.8, "HSE06": -0.8, "PBEsol": -0.74}, "initial-state_part_in_r²SCAN_eV": -0.16, "final-state_part_in_r²SCAN_eV": -0.64}], "in_r²SCAN": {"bader_charge_without_and_with_the_hole_e": [-1.43, -0.82], "correction_for_the_hole's_images_already_included_eV": 2.09}}], "agreement_of_the_functionals": {"shifts_whose_sign_they_agree_on": 7, "shifts_whose_sign_they_disagree_on": 0, "their_mean_span": "0.09 eV, or 10% of the shifts' mean size"}, "clean_face's_top_atoms'_binding_energies_in_r²SCAN_eV": ["O bonded to H and Si, 0.3 Å deep: 538.52", "O bonded to 2 Si, 1.3 Å deep: 538.13", "O bonded to 2 Si, 1.9 Å deep: 538.04", "O bonded to 2 Si, 2.9 Å deep: 537.98"], "structure": {"about": "In Å, with z along the outward normal. The atoms with lines are numbered, and the rest of the species and the slab's nearest atoms follow.", "cell_ang": [[12.857, 0.0, 0.0], [-2.052, 12.692, 0.0], [0.0, 0.0, 21.0]], "atoms": ["Hf1 0.00 0.00 0.00", "Cl2 -1.73 0.42 1.50", "O3 1.53 1.00 1.35", "C4 1.29 2.09 0.80", "O5 1.97 0.00 -1.31", "O6 -1.04 -0.26 -1.61", "Cl 0.67 -2.18 0.67", "O 0.46 2.13 -0.18", "H 1.78 3.02 1.13", "H 2.41 -0.86 -1.21", "Si -1.43 -0.84 -3.06", "Si 2.33 0.79 -2.75", "H -1.01 3.07 -0.69", "H 1.82 -3.31 -0.98", "O 1.02 1.65 -3.07", "O -0.63 -2.23 -3.25", "O -0.96 0.25 -4.17", "O 2.56 -0.37 -3.84", "O -2.99 -1.19 -3.28", "O 3.61 1.75 -2.60", "O -1.76 3.42 -1.20", "O 2.40 -3.15 -1.74", "Si -0.18 1.67 -4.16"]}, "run_times": ["the ground state of a slab in VASP, in PBEsol and then r²SCAN and then HSE06, with its answer to a field (118 atoms): 1,576 s on 16 vCPUs (AMD EPYC).", "a core hole of a slab in VASP, in PBEsol and then r²SCAN and then HSE06, 6 runs (118 atoms): 977 to 1,455 s each on 16 vCPUs (AMD EPYC, Intel Xeon)."]}